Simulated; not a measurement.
{"formula": "CaCrNiAs2", "space_group": "I-4m2", "property": "surface energy and work function", "of": {"face": "(1 0 3)", "terminations": ["Cr, with As at 0.41 Å beneath it as cut", "Ni, with As at 0.41 Å beneath it as cut"]}, "method": {"name": "r²SCAN on a slab", "program": "dft", "known_error": "In our r²SCAN tests on four faces of Fe and Ni, work functions were 0.25 to 1.0 eV too low, and Fe's mean surface energy matched measurement; other magnets' are untested."}, "notes": ["The slab was started in the crystal's magnetic order, and no other was tried at the face.", "The surface stress is rough: in our test on one face of a metal, it went from 0.8 to 1.9 N/m with the mesh and the thickness.", "The moments are sizes, for each element's outermost atoms, however deep those lie. Each is within a sphere whose radius is about 0.4 of its atom's shortest bond, so a change in that bond at the face changes the value by that alone.", "The cut breaks 12.3 Ca–As (3.18 Å), 6.1 Cr–Ni (2.75 Å), 3.1 Cr–As (2.40 Å) and 3.1 Ni–As (2.40 Å) bonds per nm², for the two new faces together.", "The slab's two sides differ, so its energy and stress are their means, and any pair of numbers is in the order of the terminations.", "The slab is bare and stoichiometric. A learned potential (PET-OMat) chose its cut and starting positions, from which r²SCAN relaxed it, with its middle held. A reconstruction may have been missed, and no other thickness was tried.", "The remaining notes are on the crystal's structure and ground state.", "r²SCAN puts the magnetic metals Cr, Fe and Co too low in energy beside many of their compounds, so one that has been made can seem unstable, most of all where that element is among its competing phases.", "r²SCAN can give a metal moments that are too large, or that the real one lacks, and can choose the wrong order."], "values": {"mean_surface_energy_J_per_m2": 0.67, "work_function_eV": [3.78, 4.14], "mean_tensile_surface_stress_averaged_over_directions_N_per_m": 0.7, "outer_atoms_move_out_from_slab_middle_A": [{"Cr": -0.11}, {"Ni": -0.69}], "moment_within_spheres_of_topmost_atoms_μB": [{"Cr": 3.21, "Ni": 0.58}, {"Cr": 2.62, "Ni": 0.01}], "their_moment_within_spheres_in_the_crystal_μB": [{"Cr": 2.61, "Ni": 0.56}, {"Cr": 2.61, "Ni": 0.56}]}, "structure": {"cell": {"a": 3.884, "c": 12.092}, "sites": [["Ca", "2a", 0, 0, 0], ["Cr", "2c", 0, 0.5, 0.25], ["Ni", "2d", 0, 0.5, 0.75], ["As", "4e", 0, 0, 0.3673]], "relaxed_in": "r²SCAN", "starting_structure": "a calculated one from the Alexandria database", "slab": {"atoms": 20, "thickness_A": 11.2, "surface_cell": {"a": 3.88, "b": 8.62, "gamma": 103.0}}}, "ground_state": {"method": "r²SCAN", "program": "dft", "energy_above_hull_meV_per_atom": 38, "magnetic_order": "ferrimagnetic"}, "run_times": {"this_property": ["The learned potential PET-OMat, first guess at the structure, which DFT may not use (5 atoms): 10 s on 4 vCPUs (AMD EPYC).", "The learned potential PET-OMat, screening and relaxations of candidate slabs, 3 runs (at most 96 atoms): from 26 s (1 face) to 2.6 min (13 faces) on 16 vCPUs (AMD EPYC), summing to 3.7 min.", "r²SCAN relaxation in a fixed cell, 3 runs (spin-polarised, cell with vacuum): from 36 s (20 atoms, 49 k-points, 4 steps) to 3.5 min (20 atoms, 50 k-points, 5 steps) on 16 vCPUs, summing to 5.0 min.", "r²SCAN single point, 6 runs (spin-polarised): from 30 s (20 atoms, 100 k-points, cell with vacuum) to 1.7 min (20 atoms, 98 k-points, cell with vacuum) on 16 vCPUs, summing to 6.0 min.", "Together these used 3.9 vCPU-hours.", "These runs were for 3 cuts of its faces together."]}}